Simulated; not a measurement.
{"formula": "Ru2In2Ga", "space_group": "P4/mbm", "property": "Mössbauer parameters", "of": {"nucleus": "99Ru"}, "method": {"name": "r²SCAN", "program": "dft", "known_error": "In our tests its isomer shifts missed 11 measured ones by 0.06 mm/s on average, of a range of 1.9."}, "notes": ["The parameters are for atoms at rest. Velocities are for the γ ray of 89.4 keV. The coupling is eQVzz, for the excited level's tabulated quadrupole moment Q of +231 mb (Stone, IAEA, INDC(NDS)-0833, 2021).", "The isomer shift is against Ru metal, from the density at the nucleus by a straight line that is fitted to the measured shifts of 11 sites. Four of those are complex ions, which we calculated in salts of our own choice. We haven't compared this nucleus's calculated couplings with measured ones.", "Spin–orbit coupling is left out, which can move the gradients at and beside In. In our tests it moved some heavy elements' by next to nothing, and Bi's in Bi₂Se₃ by over half."], "structure": {"cell": {"a": 6.498, "c": 4.109}, "sites": [["Ru", "4g", 0.1458, 0.6458, 0], ["In", "4h", 0.3392, 0.8392, 0.5], ["Ga", "2a", 0, 0, 0]], "relaxed_in": "r²SCAN", "starting_structure": "a calculated one from the Alexandria database"}, "values": {"sites": {"Ru": {"isomer_shift_mm_per_s": -0.63, "quadrupole_coupling_mm_per_s": 0.27, "Vzz_1e21_V_per_m2": 3.49, "asymmetry": 0.31, "Vzz_axis": "along c"}}}, "ground_state": {"method": "r²SCAN", "program": "dft", "energy_above_hull_meV_per_atom": 74, "magnetic_order": "none"}, "notes_on_the_results": {"notes": ["By Löwdin's projections, Ru's d orbitals hold 7.61 electrons, and dxy + dx²−y² − (dxz + dyz)/2 − dz² is −0.08, with z along the axis of Vzz. These counts move charge from anions to cations, so they compare only between sites with like neighbours, and to about 0.03 electron. A positive imbalance makes Vzz more positive, but uneven p orbitals, which aren't counted, often outweigh it."]}, "run_times": {"this_property": ["r²SCAN single point with electric field gradients (10 atoms, 2,268 k-points): 11 s on 16 vCPUs (AMD EPYC).", "r²SCAN single point with electric field gradients (10 atoms, 1,078 k-points): 52 s on 4 vCPUs (Intel Xeon).", "r²SCAN single point (10 atoms, 504 k-points): 41 s on 4 vCPUs (Intel Xeon).", "Together these used 9.1 vCPU-minutes."]}}